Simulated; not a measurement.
{"material": "amorphous SiO₂/largely crystalline HfO₂ with an oxide layer of 75% Dy and 25% Ta", "family": "dipole layers between amorphous silica and largely crystalline hafnia", "design": {"dopant": "Dy", "codopant": "Ta", "share": 25}, "added_cations_1e14_per_cm2": {"Dy": 5.44, "Ta": 1.81}, "method": "Learned potentials made this structure. NEP89 quenched the two films, and PET-MAD relaxed them, and then, with every mass set to 25 u, melted the middle of the stack at 5000 K, held it at 3200 K for 4.5 ps, cooled it to 1400 K in 9 ps and then to 100 K, and relaxed it. r²SCAN in our DFT code at 500 eV (PAW, Γ point, dipole correction) then relaxed it for up to 12 steps, towards 0.12 eV/Å. Atoms tagged 0 stayed where the potentials put them, and those tagged 2 moved as one body. The undoped stacks' and crystalline oxides' values were calculated beforehand in our DFT code, with the same PAW files. A threshold shift is the vacuum step of a blank, which is the same stack with a layer of HfO₂, less this stack's. The learned potential is poor for open 4f shells, so it melted Y in place of Dy, and only the DFT relaxation tells the two apart. There Dy is trivalent, with its 4f electrons held in the core, so their levels are left out of the gap.", "check_against_measurements": "This method missed its check: for six elements, differences between mean shifts were 0.32 V off, where 0.25 was allowed and predicting no change gives 0.44. That supports a large change's direction, and not its size. The other quantities are unchecked. Measured with Dy alone, in other stacks: about −0.25 V from a 1 nm cap, of which an unknown share reached the interface (Van Elshocht et al., Journal of Vacuum Science and Technology B 27, 209, 2009).", "limits": "There is no silicon channel, gate metal or fixed charge, and the layer was put at the interface by hand. The potentials have no explicit long-range electrostatics. PET-MAD's energies favour large dipoles more than r²SCAN's do, so it probably exaggerates differences between layers. The slab's free faces can set its gap. The melt's height is fixed by an assumed volume for each oxide, which the added thickness mostly repeats.", "note": "This is one small glass. Its step scatters from glass to glass by 0.6 to 1.2 V, depending on the layer, so only the mean of many is a prediction. A state's shares are as our DFT code divides it among the atoms, and another division would give other shares.", "caution": "Some of these results are doubtful; see the notes after them.", "zero_of_the_shifts": "The blank only adds HfO₂ to HfO₂, which should shift nothing, yet its vacuum step lies 0.26 ± 0.05 V from that of the stack with no layer, for an unknown cause. So the zero of these shifts is unsure by about that much, and those from the blank were mostly more negative than the measured ones.", "threshold_shift_of_all_cells_V": {"mean": -0.302, "standard_error": 0.072, "cells": 127, "mean_from_the_stack_with_no_layer": -0.039}, "r2SCAN": {"vacuum_step_hafnia_less_silica_eV": -1.997, "slab_gap_eV": 3.787, "highest_filled_state_shares": {"Si": 0.03, "O": 0.94, "Hf": 0.01, "Dy": 0.02, "Ta": 0.0}, "lowest_empty_state_shares": {"Si": 0.0, "O": 0.39, "Hf": 0.6, "Dy": 0.0, "Ta": 0.0}, "threshold_shift_V": 0.392, "largest_force_left_eV_per_angstrom": 0.088, "dopants": {"Dy": {"effective_coordination_number": 5.07, "oxygen_bond_angstrom": 2.25, "share_of_its_oxygens_on_Si": 0.48, "share_of_its_oxygens_on_Hf": 0.56}, "Ta": {"effective_coordination_number": 4.89, "oxygen_bond_angstrom": 1.928, "share_of_its_oxygens_on_Si": 0.5, "share_of_its_oxygens_on_Hf": 0.6}}, "Si_O_Si_bridges": 40, "oxygens_on_one_Si": 16, "O_O_bonds": 0}, "structure_from_the_learned_potentials": {"cell_angstrom": [10.5, 10.5, 30.0], "elements": "Si Si O O Si O O Si O Si Si Si O O O O Si Si O O O O Si O O O O O Si O Si O O O O O Si O Si O Si O O O O O O O O O Si O Si Si Si Si O Si O O O O O Si Si O O O O O O Si O Hf O Hf O O O O O O O O O Hf O Hf Hf O O O O O O Hf Hf O Hf Hf O O O O O O Hf Hf O Hf Hf Hf O O Hf O Hf O O Hf O Hf O O Hf Hf O Hf O O O O O O Hf O O O O Hf O Hf O O Dy O O O O O O Ta O Dy Dy O O Dy Dy O O Dy O O O Ta", "tags": "0110000100011010001011010101101001010110101110000001011100011110110101012221211111212112122112121111211222211121222122222222121122211122112211111111111111111111111111", "positions_angstrom": [[4.136, 7.156, 6.602], [9.268, 5.675, 14.022], [7.43, 2.433, 11.177], [8.192, 3.64, 8.921], [0.783, 10.255, 6.254], [3.46, 0.611, 9.287], [5.888, 6.121, 8.821], [3.341, 6.226, 13.741], [10.328, 5.417, 8.199], [1.398, 2.364, 6.748], [1.23, 7.497, 6.174], [7.976, 8.963, 12.653], [1.664, 6.807, 17.445], [1.045, 3.868, 6.324], [2.524, 2.79, 10.168], [9.166, 0.664, 9.12], [3.33, 0.616, 7.679], [4.938, 7.411, 9.218], [2.59, 6.975, 14.985], [4.761, 0.127, 7.14], [5.294, 6.048, 16.316], [4.917, 6.58, 13.706], [5.347, 4.935, 7.799], [3.134, 1.036, 12.075], [4.253, 4.158, 8.708], [4.832, 8.724, 15.399], [7.31, 9.97, 7.355], [1.377, 7.008, 10.15], [8.766, 6.495, 11.237], [4.71, 5.647, 6.483], [8.462, 3.459, 10.472], [0.608, 2.029, 8.129], [0.932, 1.259, 5.619], [1.046, 0.694, 10.377], [3.703, 7.352, 8.161], [2.968, 5.15, 10.778], [5.804, 9.42, 7.424], [4.853, 3.461, 11.272], [9.569, 2.426, 14.32], [8.168, 1.87, 6.974], [10.464, 1.565, 9.555], [9.794, 10.191, 6.851], [6.214, 1.33, 13.349], [9.779, 6.303, 12.552], [2.488, 7.06, 12.511], [0.265, 6.257, 5.73], [1.03, 7.616, 7.803], [5.348, 8.243, 6.356], [2.071, 10.156, 7.273], [5.714, 8.797, 8.927], [7.937, 3.423, 7.347], [9.959, 2.806, 10.503], [8.584, 0.428, 7.598], [2.607, 1.206, 10.58], [3.743, 3.849, 10.211], [2.748, 6.696, 10.92], [6.418, 3.913, 7.17], [10.377, 4.962, 6.637], [2.784, 7.264, 5.746], [7.627, 10.296, 11.797], [8.273, 4.96, 11.088], [4.161, 7.45, 10.63], [8.787, 2.0, 15.624], [0.256, 6.779, 8.968], [4.964, 4.35, 16.142], [7.703, 7.621, 11.727], [2.973, 2.084, 7.05], [9.432, 7.09, 9.876], [0.846, 8.879, 5.403], [8.939, 1.654, 13.068], [8.918, 4.305, 6.392], [7.516, 1.322, 12.347], [3.594, 0.309, 24.533], [10.214, 7.307, 23.069], [6.08, 2.058, 22.769], [8.561, 5.578, 20.395], [6.077, 5.556, 22.776], [4.876, 8.657, 18.574], [7.3, 2.24, 18.799], [4.459, 3.802, 20.891], [4.868, 5.602, 18.983], [6.867, 8.936, 13.917], [0.828, 9.055, 22.777], [2.266, 7.413, 20.559], [0.826, 5.558, 22.782], [0.822, 7.276, 19.178], [6.299, 0.455, 16.527], [2.301, 2.058, 24.161], [5.59, 0.029, 14.866], [8.842, 3.806, 24.538], [8.803, 2.062, 22.573], [3.428, 4.163, 16.59], [10.17, 9.054, 18.985], [3.556, 2.064, 22.577], [10.028, 0.355, 20.906], [10.213, 3.807, 23.066], [3.487, 1.858, 20.505], [1.633, 9.534, 15.15], [0.546, 3.807, 19.072], [8.55, 1.998, 20.423], [6.078, 9.056, 22.774], [7.763, 6.187, 14.397], [9.909, 3.802, 20.836], [3.554, 9.055, 22.58], [3.592, 3.807, 24.535], [8.8, 5.556, 22.581], [2.3, 5.556, 24.166], [3.573, 9.002, 20.331], [1.525, 0.908, 17.18], [8.8, 9.052, 20.478], [2.299, 9.056, 24.164], [0.895, 0.353, 19.189], [8.842, 0.31, 24.528], [8.841, 7.307, 24.539], [7.549, 9.055, 24.162], [9.915, 7.286, 20.977], [10.217, 0.307, 23.061], [6.401, 3.806, 24.587], [3.551, 5.556, 22.579], [7.55, 2.058, 24.158], [3.591, 7.306, 24.534], [4.966, 0.308, 23.063], [6.403, 0.309, 24.587], [1.151, 3.805, 24.593], [3.565, 5.736, 20.515], [7.548, 5.556, 24.164], [9.841, 1.991, 18.856], [5.909, 3.773, 19.233], [1.154, 0.308, 24.587], [1.151, 7.309, 24.597], [6.4, 7.308, 24.59], [0.087, 3.952, 17.132], [4.776, 0.205, 20.823], [7.425, 5.257, 18.652], [4.963, 3.807, 23.062], [8.803, 9.053, 22.579], [4.682, 2.083, 18.946], [2.272, 0.146, 20.645], [0.829, 2.059, 22.774], [4.963, 7.305, 23.063], [9.458, 4.061, 14.097], [6.258, 7.0, 18.346], [4.758, 7.376, 20.986], [1.976, 5.082, 19.575], [4.222, 2.82, 13.162], [10.39, 6.352, 14.966], [7.536, 7.536, 19.863], [3.711, 1.044, 14.995], [9.47, 8.984, 13.225], [0.683, 2.004, 14.481], [7.049, 7.766, 16.682], [6.231, 7.259, 15.018], [2.215, 9.187, 18.639], [5.999, 0.37, 18.649], [3.102, 8.288, 16.778], [9.99, 5.704, 19.018], [2.849, 4.699, 13.783], [8.368, 3.275, 17.171], [1.598, 5.093, 15.977], [5.351, 3.811, 14.7], [6.07, 3.716, 17.157], [0.738, 7.979, 13.766], [7.573, 0.109, 20.177], [7.352, 3.822, 20.738], [1.827, 2.293, 19.506], [1.873, 0.843, 15.409]]}, "structure_after_r2SCAN": {"cell_angstrom": [10.5, 10.5, 30.0], "elements": "Si Si O O Si O O Si O Si Si Si O O O O Si Si O O O O Si O O O O O Si O Si O O O O O Si O Si O Si O O O O O O O O O Si O Si Si Si Si O Si O O O O O Si Si O O O O O O Si O Hf O Hf O O O O O O O O O Hf O Hf Hf O O O O O O Hf Hf O Hf Hf O O O O O O Hf Hf O Hf Hf Hf O O Hf O Hf O O Hf O Hf O O Hf Hf O Hf O O O O O O Hf O O O O Hf O Hf O O Dy O O O O O O Ta O Dy Dy O O Dy Dy O O Dy O O O Ta", "tags": "0110000100011010001011010101101001010110101110000001011100011110110101012221211111212112122112121111211222211121222122222222121122211122112211111111111111111111111111", "positions_angstrom": [[4.136, 7.156, 6.602], [9.372, 5.491, 14.016], [7.466, 2.307, 11.15], [8.192, 3.64, 8.921], [0.783, 10.255, 6.254], [3.46, 0.611, 9.287], [5.888, 6.121, 8.821], [3.448, 6.085, 13.695], [10.328, 5.417, 8.199], [1.398, 2.364, 6.748], [1.23, 7.497, 6.174], [8.076, 8.836, 12.667], [1.861, 6.534, 17.415], [1.045, 3.868, 6.324], [2.535, 2.781, 10.182], [9.166, 0.664, 9.12], [3.33, 0.616, 7.679], [4.938, 7.411, 9.218], [2.702, 6.789, 14.966], [4.761, 0.127, 7.14], [5.441, 5.852, 16.301], [5.024, 6.445, 13.674], [5.347, 4.935, 7.799], [3.201, 1.007, 12.041], [4.253, 4.158, 8.708], [4.961, 8.547, 15.387], [7.31, 9.97, 7.355], [1.391, 6.996, 10.153], [8.811, 6.375, 11.265], [4.71, 5.647, 6.483], [8.464, 3.389, 10.464], [0.608, 2.029, 8.129], [0.932, 1.259, 5.619], [1.058, 0.679, 10.381], [3.703, 7.352, 8.161], [3.006, 5.135, 10.762], [5.804, 9.42, 7.424], [4.897, 3.434, 11.239], [9.701, 2.234, 14.272], [8.168, 1.87, 6.974], [10.477, 1.546, 9.55], [9.794, 10.191, 6.851], [6.311, 1.18, 13.323], [9.863, 6.136, 12.545], [2.561, 6.958, 12.519], [0.265, 6.257, 5.73], [1.03, 7.616, 7.803], [5.348, 8.243, 6.356], [2.071, 10.156, 7.273], [5.714, 8.797, 8.927], [7.937, 3.423, 7.347], [9.977, 2.786, 10.495], [8.584, 0.428, 7.598], [2.618, 1.197, 10.573], [3.763, 3.827, 10.207], [2.767, 6.672, 10.905], [6.418, 3.913, 7.17], [10.377, 4.962, 6.637], [2.784, 7.264, 5.746], [7.726, 10.152, 11.786], [8.263, 4.863, 11.126], [4.162, 7.461, 10.628], [8.955, 1.743, 15.579], [0.256, 6.779, 8.968], [5.136, 4.154, 16.093], [7.758, 7.489, 11.782], [2.973, 2.084, 7.05], [9.447, 7.022, 9.914], [0.846, 8.879, 5.403], [9.036, 1.522, 13.004], [8.918, 4.305, 6.392], [7.6, 1.186, 12.31], [3.781, 0.04, 24.479], [10.401, 7.038, 23.015], [6.267, 1.788, 22.715], [8.743, 5.318, 20.336], [6.264, 5.288, 22.722], [5.035, 8.407, 18.534], [7.472, 1.974, 18.744], [4.648, 3.534, 20.837], [5.029, 5.331, 18.927], [6.982, 8.795, 13.934], [1.015, 8.786, 22.723], [2.46, 7.154, 20.504], [1.013, 5.289, 22.728], [1.003, 6.998, 19.137], [6.43, 0.263, 16.489], [2.488, 1.789, 24.107], [5.706, -0.139, 14.838], [9.029, 3.537, 24.484], [8.99, 1.794, 22.519], [3.597, 3.932, 16.522], [10.353, 8.788, 18.943], [3.743, 1.795, 22.523], [10.219, 0.098, 20.853], [10.4, 3.538, 23.012], [3.674, 1.597, 20.453], [1.746, 9.348, 15.126], [0.738, 3.542, 19.015], [8.733, 1.74, 20.366], [6.265, 8.787, 22.72], [7.873, 6.019, 14.379], [10.099, 3.537, 20.781], [3.741, 8.786, 22.526], [3.779, 3.538, 24.481], [8.987, 5.287, 22.527], [2.487, 5.287, 24.112], [3.757, 8.74, 20.278], [1.697, 0.683, 17.144], [8.988, 8.786, 20.427], [2.486, 8.786, 24.11], [1.082, 0.089, 19.147], [9.029, 0.041, 24.474], [9.028, 7.038, 24.485], [7.736, 8.786, 24.108], [10.107, 7.016, 20.923], [10.404, 0.038, 23.006], [6.588, 3.537, 24.533], [3.738, 5.287, 22.525], [7.738, 1.789, 24.104], [3.778, 7.037, 24.48], [5.153, 0.039, 23.009], [6.59, 0.04, 24.533], [1.338, 3.536, 24.539], [3.75, 5.469, 20.462], [7.736, 5.287, 24.11], [10.008, 1.749, 18.791], [6.086, 3.511, 19.169], [1.34, 0.039, 24.533], [1.338, 7.04, 24.543], [6.588, 7.038, 24.536], [0.291, 3.691, 17.075], [4.965, -0.056, 20.772], [7.587, 5.014, 18.618], [5.15, 3.538, 23.008], [8.99, 8.784, 22.525], [4.86, 1.812, 18.889], [2.462, -0.116, 20.598], [1.016, 1.79, 22.72], [5.15, 7.036, 23.009], [9.558, 3.878, 14.118], [6.414, 6.751, 18.309], [4.949, 7.106, 20.929], [2.136, 4.833, 19.557], [4.355, 2.694, 13.121], [10.507, 6.155, 14.954], [7.723, 7.285, 19.816], [3.83, 0.852, 14.954], [9.56, 8.835, 13.25], [0.817, 1.833, 14.414], [7.187, 7.572, 16.668], [6.347, 7.096, 14.997], [2.378, 8.937, 18.601], [6.178, 0.106, 18.612], [3.231, 8.081, 16.724], [10.159, 5.43, 18.954], [2.97, 4.552, 13.73], [8.567, 3.014, 17.139], [1.764, 4.869, 15.911], [5.526, 3.689, 14.628], [6.247, 3.494, 17.094], [0.82, 7.802, 13.775], [7.772, -0.155, 20.118], [7.533, 3.552, 20.685], [2.004, 2.03, 19.48], [1.999, 0.661, 15.363]]}, "notes_on_the_results": {"known_limit": "Where our DFT code holds a lanthanide's 4f shell in the core, it uses pslibrary's PAW files with an added f projector. That projector was set by agreement with VASP, so a repeat in VASP isn't wholly independent. "}, "run_times": ["melt and quench of 2 cells with the learned potential PET-MAD, 64 runs (166 atoms): 2,088 to 6,981 s each on 4 vCPUs (AMD EPYC, Intel Xeon).", "r²SCAN relaxation in our DFT code, 127 runs (166 atoms): 126 to 1,321 s each on 16 vCPUs (AMD EPYC, Intel Xeon).", "HSE06 single point in our DFT code, 4 runs (166 atoms): 553 to 970 s each on 16 vCPUs (AMD EPYC, Intel Xeon)."]}